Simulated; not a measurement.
{"formula": "GdMo2Al4", "space_group": "I4/mmm", "property": "optical response and colour of a metal", "method": {"name": "r²SCAN", "program": "dft", "known_error": "In our tests on 21 metals, its reflectance near 633 nm missed the measured one by 4 percentage points in the median, but by 19 to 28 in copper, TiN and AuAl₂, and in an earlier test by 38 in VN."}, "notes": ["The spectrum is that of independent particles, without local fields or spin–orbit coupling. The free electrons' damping isn't calculated, but taken as 0.1 eV. The transitions between bands are smeared by 0.1 eV, and their lifetimes, which would smooth peaks and dips, are left out.", "A reflectance is a flat surface's at normal incidence, and the colour is that of its mirror reflection in daylight. They and ε are means over polarisations. The film is free-standing and has that mean ε, and the sunlight is AM1.5G. The sphere is far smaller than the wavelength, and a value for a range is a mean over photon energy.", "These are the figures of the magnetic order that is given, and can change much with that order. The plasma energy and colour can be far off if the moments are false. r²SCAN misplaces the f levels of Gd, so the transitions from or to them are unreliable.", "The lowest plasmon is taken as the first energy at which ε₁ rises through zero with an ε₂ under 2, or under 5 if that zero is sharp. The strongest peak of energy loss can lie far higher. Over 8 eV ε₁ often grazes zero, so the plasmon can be many eV wide, and another zero could have counted. Its energy hasn't been tested against measurement.", "The remaining notes are on the crystal's structure and ground state.", "r²SCAN can choose the wrong magnetic order in a metal."], "values": {"unscreened_plasma_energy_of_free_electrons_eV": 3.57, "least_unscreened_plasma_energy_over_polarisations_eV": 3.38, "polarisation_of_plasmon_and_onset": "none, as they are those of the mean ε", "lowest_plasmon_eV": 16.89, "interband_onset_eV": null, "reflectance_percent": {"450 nm": 48, "550 nm": 49, "633 nm": 50, "650 nm": 52}, "permittivity_at_633_nm": {"ε1": 1.5, "ε2": 17}, "interband_ε2": {"0.5 eV": 52, "0.75 eV": 49, "1 eV": 30, "1.25 eV": 24, "1.5 eV": 23, "2 eV": 17, "3 eV": 13, "5 eV": 12}, "colour_CIELAB": {"L*": 75, "a*": 0, "b*": 1, "C*": 1}, "sunlight_absorbed_by_an_opaque_piece_percent": 46, "daylight_through_a_10_nm_film_percent": 27, "width_of_hyperbolic_range_eV": 0.0, "absorption_of_a_small_sphere_in_water_um2_per_um3": {"400 to 700 nm": 15, "700 to 1350 nm": 5.5}, "mean_interband_ε2_from_800_to_2500_nm": 35}, "structure": {"cell": {"a": 6.739, "c": 5.337}, "sites": [["Gd", "2a", 0, 0, 0], ["Mo", "4d", 0, 0.5, 0.25], ["Al", "8h", 0.3058, 0.3058, 0]], "relaxed_in": "r²SCAN", "starting_structure": "a calculated one from the Open Quantum Materials Database"}, "ground_state": {"method": "r²SCAN", "program": "dft", "energy_above_hull_meV_per_atom": 27, "magnetic_order": "ferromagnetic"}, "notes_on_the_results": {"notes": ["The free electrons' plasma energy is 3.57 eV (3.7 across c and 3.4 along c). The mean ε₁ first rises through zero at 1.16 eV, but with an ε₂ of 26 that is too damped to count as a plasmon. The lowest zero that is sharp, or has little loss, is the plasmon at 16.89 eV.", "Up to 8 eV, the mean ε₂ of the transitions between bands has local peaks of 53 at 0.6 eV and 14 at 3.8 eV. It is already over 1 at 0.3 eV, the lowest energy that is looked at, so no onset is given. A clear window, in which it stays under 1 just above the plasmon, is looked for only where the plasmon lies under 5 eV.", "At 633 nm, by axis, ε is −0.75 + 17i across c and 6.1 + 18i along c. Depending on the polarisation, it reflects 52% across c and 48% along c, a contrast of 4 points.", "The absorption of a small sphere of it in water has no strong, clear peak between 0.5 and 5 eV, but rises to 41 μm² per μm³ by 5 eV. The sphere's plasmon needs ε₁ near −3.5 and a small ε₂.", "From 3.93 eV to 4.83 eV, ε₁ is negative for one polarisation and positive for another, and that is the widest of several such stretches. But to count as hyperbolic it has to be larger in size than ε₂ in both, and no such range is 0.05 eV wide. Within that stretch it comes nearest at 4.04 eV, where ε is 1.8 + 11i across c and −1.7 + 16i along c."]}, "run_times": {"this_property": ["r²SCAN single point with independent-particle optics (7 atoms, 9×9×9 k-mesh, 59 empty bands, spin-polarised): 12 min on 4 vCPUs (AMD EPYC)."]}}